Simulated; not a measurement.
{"formula": "Ti2Fe12P7", "space_group": "P-6", "property": "magnetic ground state among collinear orders", "method": {"name": "r²SCAN", "program": "dft", "known_error": "On metals of V to Ni other than oxides and halides in our tests, it told rightly whether a magnet has a net moment or is an antiferromagnet in 82 of 96, made strong magnets' net moments 14% too large on average, and gave moments to 13 of 22 that have no magnetic order. Its competing phases and elements may have used any of our builds. Put on one zero, their energies agreed within 0.13 meV per atom in nine of ten, but about one magnetic run in fifty ended in another state."}, "notes": ["The moments are spins alone, and a site's is that within a sphere whose radius is about 0.4 of its atom's shortest bond.", "A label such as Ti1 counts that element's sites, in the structure's order.", "r²SCAN puts the magnetic metals Cr, Fe and Co too low in energy beside many of their compounds, so one that has been made can seem unstable, most of all where that element is among its competing phases.", "Plain r²SCAN's moments in the antiferromagnetic metals that we tested were about right where the measured ones are large, but 1 to 2 μB too high where those are about 2 μB or less. Plain r²SCAN also gives moments, small or large, to many metals that have no magnetic order."], "caution": "Some of these results are doubtful; see the notes after them.", "values": {"magnetic_order": "antiferromagnetic", "kind_of_order_is_decided_in_this_method": false, "net_moment_μB_per_formula_unit": 0.0, "site_moments_μB": {"Ti1": [0.09, -0.09], "Ti2": [0.15, -0.15], "Fe1": [1.18, -1.18, 1.09, -1.09, 1.03, -1.03], "Fe2": [1.53, -1.53, 1.19, -1.19, 0.89, -0.89], "Fe3": [1.51, -1.51, 0.3, -0.3, 0.11, -0.11], "Fe4": [2.38, -2.38, 2.32, -2.32], "P2": [0.04, -0.04, 0.0]}, "list_of_orders": [{"order": "spins opposed in none of the Fe2–Fe3 pairs at 2.50 Å, none of the Fe1–Fe3 pairs at 2.59 Å, all of the Fe3–Fe4 pairs at 2.60 Å and 2/3 of the Fe1–Fe2 pairs at 3.61 Å (0.2 to 2.3 μB on only 5/6 of the Fe)", "energy_meV_per_magnetic_atom": -0.9}, {"order": "spins opposed in none of the Fe2–Fe3 pairs at 2.50 Å, none of the Fe1–Fe3 pairs at 2.59 Å, all of the Fe3–Fe4 pairs at 2.60 Å and none of the Fe1–Fe2 pairs at 3.61 Å", "energy_meV_per_magnetic_atom": 0}, {"order": "spins opposed in none of the Fe2–Fe3 pairs at 2.50 Å, half of the Fe1–Fe3 pairs at 2.59 Å, none of the Fe3–Fe4 pairs at 2.60 Å and 2/3 of the Fe1–Fe2 pairs at 3.61 Å", "energy_meV_per_magnetic_atom": 22}]}, "structure": {"cell": {"a": 8.804, "c": 3.567}, "sites": [["Ti", "1a", 0, 0, 0], ["Ti", "1d", "1/3", "2/3", 0.5], ["Fe", "3j", 0.0962, 0.3938, 0], ["Fe", "3j", 0.3834, 0.2115, 0], ["Fe", "3k", 0.0531, 0.7697, 0.5], ["Fe", "3k", 0.5428, 0.115, 0.5], ["P", "1e", "2/3", "1/3", 0], ["P", "3j", 0.0882, 0.6339, 0], ["P", "3k", 0.2528, 0.0426, 0.5]], "relaxed_in": "r²SCAN", "starting_structure": "a guess, made by putting other elements into another crystal's structure, and relaxing or resizing it with learned potentials"}, "ground_state": {"method": "r²SCAN", "program": "dft", "energy_above_hull_meV_per_atom": 41}, "notes_on_the_results": {"notes": ["By their coarse meshes of k-points, the list's energies can be several meV off.", "The magnetic order is undecided, since the lowest states are too close to rank with confidence. One of them has a net moment of 0.8 μB per formula unit, and the values are for another. Spins are parallel out to 2.58 Å, and opposed in all of the Fe3–Fe4 pairs at 2.61 Å and in all of the Fe2–Fe4 pairs at 2.65 Å. That leaves out the Fe atoms with smaller moments.", "This is the lowest state found from 83 collinear starts. The list's distances and energies, per magnetic atom, are from rougher runs with fewer k-points, on the structure relaxed from parallel spins. The order that ends lowest has half of Fe2–Fe3 at 2.50 Å, none of Fe1–Fe3 at 2.59 Å, half of Fe3–Fe4 at 2.60 Å and 2/3 of Fe1–Fe2 at 3.61 Å opposed. With the two compared states relaxed and with the full k-points, this state lies 45 meV per magnetic atom below parallel spins. The list leaves out further states, from +36 up. The atoms that count as magnetic here are 5/6 of the Fe.", "In its magnetic order, a distortion strains the crystal by up to 0.8% and shifts atoms by up to 0.07 Å, which is averaged out in the structure that is given."]}}